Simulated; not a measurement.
{"formula": "K2SrP4O12", "space_group": "I-4", "property": "doping limits", "method": {"name": "r²SCAN supercells of the charged native defects, at one k-point, corrected for their size, and set against HSE06's band edges", "program": "VASP 6.6.1, with our DFT code for the band edges and the permittivity, and pydefect 0.10.1 for the correction", "known_error": "Where two crystals' limits differed by 0.75 eV or more, the one with the lower value had reached the higher measured carrier density in 26 of 26 p-type pairs, mostly against three oxides, and 36 of 47 n-type ones, and in wide gaps the limits can be too hopeful by 0.7 eV or more."}, "notes": ["A limit is the Fermi level at which the first of these native defects costs nothing, and says nothing of whether a dopant dissolves or is shallow.", "The remaining notes are on the crystal's structure and ground state.", "The gap in r²SCAN is typically 20 to 30% too narrow, by our tests."], "caution": "Some of these results are doubtful; see the notes after them.", "structure": {"cell": {"a": 7.441, "c": 10.164}, "sites": [["K", "4e", 0, 0, 0.1737], ["Sr", "2c", 0, 0.5, 0.25], ["P", "8g", 0.1586, 0.2193, 0.5338], ["O", "8g", 0.0535, 0.8045, 0.5651], ["O", "8g", 0.1134, 0.6926, 0.0415], ["O", "8g", 0.1887, 0.7521, 0.3369]], "relaxed_in": "r²SCAN", "starting_structure": "a measured one from the Crystallography Open Database"}, "values": {"host_band_gap_eV": 7.64, "p_type_limit_above_valence_band_eV": 1.78, "n_type_limit_below_conduction_band_eV": 2.6, "growth_for_these_limits": "the best for each doping", "are_only_lower_bounds": true}, "ground_state": {"method": "r²SCAN", "program": "our DFT code", "energy_above_hull_meV_per_atom": 0, "magnetic_order": "none"}, "notes_on_the_results": {"notes": ["The limits are from vacancies of K, Sr, P and O; the vacancy of a whole P₄O₁₂ ion; interstitial K, Sr, P and O; the antisites O on K, O on Sr, O on P, K on O, Sr on O, Sr on K, P on O, P on Sr and K on Sr. Net charges are in brackets, with any spin. With its electrons paired, each is taken at its usual charges, or, if it has none, at growing charges of both signs, up to one that is too great for it, and beyond 4 only as far as its ions' full charges lead. Unpaired electrons are tried where one of those states has a level for them. A listed state needn't be the defect's stable one anywhere in the gap, and at a high charge may include carriers that the host traps beside it. No molecular ion was calculated as an interstitial. The supercell has 76 atoms, and its images lie 10.5 Å apart. There, at one k-point, VASP relaxed 140 defect structures with PBEsol, and then, with r²SCAN, each defect's best at each charge that it held. A relaxation stops, often at its first step in the second functional, once it is predicted to gain under 4 meV more in the first or 8 meV in the second, and that gain is counted. One that runs out of steps may have up to 50 meV left. The size correction (after Kumagai and Oba) uses a static permittivity of 5.5 to 6.1 by axis.", "Aligned by the mean electrostatic potential, HSE06's valence-band top lies 0.84 eV below r²SCAN's, and its conduction-band bottom 0.27 eV above r²SCAN's, whose gap is 6.53 eV with the supercell's settings. The chemical potentials are bounded by the crystal's competing phases, calculated in our DFT code with r²SCAN at 0 K, and by O₂ at 1000 K and 1 bar, with free energies from CODATA and the NIST-JANAF tables. Any lower form of its own formula is ignored.", "p-type limit: 1.78 eV, counted from the valence-band top into the gap. With the Fermi level there, interstitial K (+) costs nothing. This is in the growth that favours p-type doping most, with chemical potentials, counted from the elements at 0 K, of −4.35 eV for K, −8.82 eV for Sr, −4.66 eV for P and −1.10 eV for O, in equilibrium with O₂ gas at 1000 K and 1 bar, solid P₂O₅ from the Materials Project and solid Sr₂P₆O₁₇ from the Materials Project.", "In that growth, with the Fermi level at the valence-band top, the formation energies, in the order in which the donors would pin it, are −1.78 eV for interstitial K (+), −1.47 eV for Sr on K (+), −1.71 eV for interstitial Sr (2+), −1.67 eV for the O vacancy (2+), −2.45 eV for K on O (3+), −2.00 eV for the P₄O₁₂ vacancy (4+), −1.66 eV for Sr on O (4+), −0.29 eV for K on O (2+, spin 1/2), 0.06 eV for Sr on O (3+, spin 1/2), 1.59 eV for P on O (5+), 1.12 eV for Sr on O (2+), 2.15 eV for P on O (3+), 2.52 eV for the P₄O₁₂ vacancy (3+, spin 1/2), 1.37 eV for K on O (+), 4.27 eV for P on O (2+, spin 1/2), 2.17 eV for the O vacancy (+, spin 1/2), 7.14 eV for O on Sr (3+, spin 1/2), 6.12 eV for O on Sr (2+, spin 1), 3.27 eV for O on K (+), 5.28 eV for interstitial Sr (+, spin 1/2), 5.73 eV for O on Sr (+, spin 1/2), 6.31 eV for P on O (+), 6.83 eV for Sr on O (+, spin 1/2) and 7.86 eV for O on P (+). For interstitial P (5+), a lower form of P on O (3+), a lower form of P on O (5+), P on O (4+) and P on Sr (3+) there is only a rough estimate from PBEsol, by which each would pin the Fermi level later. Interstitial K (+) has 12 O at 2.96 to 3.36 Å and 4 P at 3.26 Å.", "n-type limit: 2.60 eV, counted from the conduction-band bottom into the gap. With the Fermi level there, the K vacancy (−) and K on Sr (−) cost nothing. This is in the growth that favours n-type doping most, with chemical potentials, counted from the elements at 0 K, of −2.44 eV for K, −5.15 eV for Sr, 0.00 eV for P and −3.28 eV for O, in equilibrium with elemental P and solid Sr₂P₂O₇ from the Materials Project.", "In that growth, with the Fermi level at the conduction-band bottom, the formation energies, in the order in which the acceptors would pin it, are −2.60 eV for the K vacancy (−), −2.60 eV for K on Sr (−), −4.03 eV for the Sr vacancy (2−), −3.87 eV for interstitial O (2−), −1.18 eV for P on O (−), −0.23 eV for O on K (2−, spin 1/2), 0.86 eV for O on Sr (4−), 1.56 eV for O on Sr (3−, spin 1/2), 2.62 eV for K on O (3−), 1.97 eV for K on O (2−, spin 1/2), 1.03 eV for interstitial O (−, spin 1/2), 2.49 eV for O on Sr (2−), 2.77 eV for Sr on O (2−), 4.71 eV for O on P (3−), 1.65 eV for K on O (−), 2.51 eV for the Sr vacancy (−, spin 1/2), 3.20 eV for O on K (−), 6.49 eV for O on P (2−, spin 1/2), 3.98 eV for Sr on O (−, spin 1/2), 5.87 eV for O on Sr (−, spin 1/2) and 10.43 eV for O on P (−). For the P vacancy (5−), O on K (3−), a lower form of O on Sr (3−, spin 1/2), O on P (5−), O on P (7−), a lower form of K on O (3−), Sr on O (4−), Sr on O (3−) and Sr on O (5−) there is only a rough estimate from PBEsol, by which each would pin the Fermi level later. Around the K vacancy (−), its 10 nearest O (at first 2.78 to 3.28 Å away) move about 0.05 Å outwards.", "HSE06 often falls short in a gap this wide. DD-RSH-CAM, a hybrid whose exact exchange follows the crystal's screening in r²SCAN, puts the band edges 10.7 eV apart, by our DFT code and without spin–orbit coupling. In oxides that is often 0.5 eV or more too wide. With its edges in place of HSE06's, the same defects would give a p-type limit of 3.92 eV and an n-type limit of 3.53 eV. That can't be trusted across so large a difference, but the limits from HSE06 are probably too hopeful.", "O on K (3+), O on K (2+), O on Sr (4+), O on P (3+), O on P (2+) and P on O (7+) are left out, since each doesn't hold that charge here, and takes electrons from the valence band or from distant atoms. P on O (3−) and P on O (2−) are left out, since each doesn't hold that charge here, and gives electrons to the conduction band or to distant atoms. A hole or an electron in a wide orbital that is made of a band's own states is taken to move with that band's edge from r²SCAN to HSE06. The formation energies above include that change, which is 0.27 eV for interstitial Sr (+, spin 1/2), 1.69 eV for O on Sr (2+, spin 1), 2.53 eV for O on Sr (3+, spin 1/2), 0.84 eV for O on Sr (+, spin 1/2) and 0.84 eV for the Sr vacancy (−, spin 1/2)."]}, "run_times": {"this_property": ["Our DFT code, r²SCAN single point (19 atoms, 45 k-points): 7 s on 4 vCPUs (Intel Xeon).", "Our DFT code, HSE06 single point with band energies (19 atoms, 16 k-points, bands at 1 k-point): 42 s on 16 vCPUs (Intel Xeon).", "Our DFT code, r²SCAN single point with band energies (19 atoms, 4×4×4 k-mesh, bands at 4 k-points): 13 s on 4 vCPUs (Intel Xeon).", "Our DFT code, r²SCAN DFPT Γ-point phonons, permittivity and Born charges with their ground state (19 atoms, 45 k-points): 7.2 min on 16 vCPUs (Intel Xeon).", "pydefect, finite-size charge corrections, 188 runs: 2 to 5 s each on 4 vCPUs, summing to 8.3 min.", "Our DFT code, r²SCAN DFPT permittivity and Born charges with their ground state (19 atoms, 45 k-points): 67 s on 16 vCPUs (AMD EPYC).", "Our DFT code, RPA@r²SCAN dielectric matrix at one q-point with its ground state (19 atoms, 4 k-points, 1,174 empty bands, 150 eV screening cutoff): 48 s on 16 vCPUs (AMD EPYC).", "Our DFT code, DD-RSH-CAM single point (19 atoms, 16 k-points): 18 s on 16 vCPUs (AMD EPYC).", "Our DFT code, DD-RSH-CAM's screened stand-in single point with band energies (19 atoms, 16 k-points, bands at 1 k-point): 22 s on 16 vCPUs (AMD EPYC).", "Its runs, timed or not, include those on the perfect crystal, and any on an element, but not those behind its hull of competing phases."]}}